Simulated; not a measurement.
{"formula": "Ti2Mn3Ru", "space_group": "P6_3/mmc", "property": "altermagnetism and spin splitting", "method": {"name": "r²SCAN", "program": "dft", "known_error": "Its classing of a given order agreed with a second analysis for all 137 antiferromagnets in our tests, so it is as sure as the calculated order and structure."}, "notes": ["The remaining notes are on the crystal's structure and ground state.", "A non-collinear magnetic order, of which none was calculated, may be lower.", "r²SCAN can give a metal moments that are too large, or that the real one lacks, and can choose the wrong order."], "caution": "The crystal's structure or ground state is in some doubt; see the notes after the results.", "structure": {"cell": {"a": 4.899, "c": 8.155}, "sites": [["Ti", "4f", "1/3", "2/3", 0.0682], ["Mn", "6h", 0.8272, 0.6544, 0.25], ["Ru", "2a", 0, 0, 0]], "relaxed_in": "r²SCAN", "starting_structure": "a calculated one from the Alexandria database"}, "values": {"is_altermagnet": false, "largest_spin_moment_within_a_sphere_μB": 2.62, "best_other_order_less_best_altermagnet_meV_per_magnetic_atom": -46}, "ground_state": {"method": "r²SCAN", "program": "dft", "energy_above_hull_meV_per_atom": 118, "magnetic_order": "antiferromagnetic"}, "notes_on_the_results": {"notes": ["In the calculated order, spins are opposed in 2/3 of the Mn–Mn pairs at 2.36 Å and in none at 2.54 Å. The real crystal's pattern can be another.", "It isn't an altermagnet, since a translation takes one spin's atoms to the other's, which makes the two spins' bands the same at every k-point. Of the orders that were searched, the best altermagnet lies 46 meV per Mn higher. That compares the best order of each sort on the structure and k-points of the search's rougher runs, and so leaves out what each gains by relaxing.", "The remaining notes are on the crystal's structure and ground state.", "In its magnetic order, a distortion strains the crystal by up to 1.1% and shifts atoms by up to 0.06 Å, which is averaged out in the structure that is given."]}}